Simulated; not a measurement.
{"property": "hyperfine couplings of a paramagnetic defect, as ESR and ENDOR would see them", "host": "α-Al₂O₃", "formula": "Al2O3", "defect": "F on a site of O next to Hf on a site of Al", "symbol": "F_O–Hf_Al", "charge": -1, "spin_S": "1/2", "method": "Every coupling is calculated by DFT, and not measured, in the plane-wave PAW program VASP 6.6.1 (a patched build), with the tensors as in Szász, Hornos, Marsman and Gali (Phys. Rev. B 88, 075202). Each is under its method's name: the screened hybrid HSE06; DD-PBE0, an unscreened hybrid with a share of 1/ε∞ = 0.322 of exact exchange (with ε∞ from r²SCAN in our DFT code); the meta-GGA r²SCAN; or the GGA PBEsol. With less exact exchange a trapped carrier tends to spread further. The cell has 190 sites, on r²SCAN's lattice from our DFT code, with the Γ point alone, a cutoff of 400 eV and the PAW files Al_GW, F, Hf_sv and O. The starting structure and the spin came from an earlier search over sites, shapes and spins, in r²SCAN and HSE06 in our DFT code. HSE06 relaxed it at that spin, aiming at forces under 0.05 eV/Å. Each method was then made self-consistent at that one structure and spin, from HSE06's orbitals. The contact term includes VASP's perturbative term for the core's polarisation at F and O, which VASP finds with a GGA's potential in every method. It leaves out the frozen core's polarisation at Al and Hf. No quadrupole coupling is given for Hf, as the field gradient there depends too much on the PAW file or on spin–orbit coupling. The calculation is scalar-relativistic, with no spin–orbit coupling, and so has no g shift and no orbital term. It has no vibrations either. Nuclear spins, moments and abundances are from EasySpin's table, after Stone (IAEA INDC(NDS)-0658 and 0650).", "lab_check": "Couplings of a host's own d metal, or of a guest like it, with spin in its d shell are hardly checked, and may be as poor as those of other transition metals. For transition-metal guests' own nuclei, the method missed its check against 28 measured couplings: HSE06's median error in a coupling's size was 39%, with 8 within 30%. DD-PBE0's was 39%, r²SCAN's 51% and PBEsol's 48%. Even the 16 d³ and d⁵ ions of V to Fe, which have little orbital moment, were all too small in size in HSE06, by 30 to 57%. The 5 d⁷ and d⁸ ions of Co, Ni and Cu, whose orbital term is left out, were all too large, by 15 to 216%. For nuclei other than transition-metal guests' own, the method passed its check against 73 measured couplings of 45 centres: HSE06's median error in a coupling's size was 7%, with 65 within 30%. DD-PBE0's was 7%, r²SCAN's 10% and PBEsol's 19%. HSE06's median error in 16 measured quadrupole couplings' sizes was 8%, and 58 of 71 centres had the point group of their source's model. Signs weren't checked, and many of the measured values were read from abstracts or from others' tables. Another 8 measured centres have no finished calculation.", "known_error": "In tests in HSE06 on a few centres, the largest coupling of the atom with the most spin changed by up to 7% in a cell twice as large (5 centres, in SiC, AlN, Si₃N₄ and HfO₂), by up to 3% with a higher cutoff and finer grids (9 centres), and by under 1% when relaxed further (10). In the first two of those tests, weaker couplings changed by up to 11% and 6%. All of those were at the Γ point. For five more centres in smaller cells of InGaZnO₄, In₂O₃ and ZnO, three of them at a mean-value point, the higher cutoff and finer grids changed none by over 4%. In narrower gaps the spin reaches further, and the errors are larger: for Se⁺ in Si, in PBEsol, 512 sites on a mesh changed the nearest Si's coupling by about 20%, and a weaker one by over a factor of two. Each PAW file was tested on a few small radicals or free ions, against all-electron X2C in PySCF in the same functional, with the coupling's operator by our own code. Each isotope below has VASP's error in a for the worst test with s-like spin, and for the worst with pure p or d spin, whose a comes from polarisation alone, where there was such a test. Those errors are percentages of the all-electron HSE06 value, and a positive one lies on the side away from zero. With p or d spin, much of r²SCAN's and PBEsol's difference from HSE06 in a is this error in the core's treatment, so b and the atoms' spins compare the functionals more fairly. The field gradients weren't tested in that way. Quadrupole couplings of B, Zn, Ga, Ge and In may be somewhat off. Searching 61 defects again, with three times the random moves, found a lower state at 7 of their 183 stable charges (4%).", "definitions": "Couplings are for H = S·A·I, with the state's whole spin S, and include the sign of the isotope's magnetic moment. The isotropic part a is the contact term. The axial part b is half of the dipolar principal value of largest size, so an axial tensor has a + 2b along its axis and a − b across it. At g = 2, 28.0 MHz splits a line by 1 mT. Vzz is the electric field gradient's principal value of largest size, and η is |Vxx − Vyy|/|Vzz|. In the methods other than HSE06, b and Vzz are from the principal values whose axes lie nearest to HSE06's. An atom's spin is the net spin, in electrons, of all the space that is nearer to it than to any other atom, so a vacancy's is shared among its neighbours. The parts by angular momentum are those within its PAW sphere, which misses much of a diffuse orbital and can take in some of a neighbour's. Places are in Å from the defect's middle. They and the axes are in the Cartesian frame of the primitive cell below. A small v is a vacancy.", "notes": ["Spin lies in the d shell of Hf. Except in high-spin d⁵ and octahedral d³, the missing orbital term can change its couplings by up to a factor of three, or even their sign.", "The quadrupole coupling of Al may be somewhat too small, through its PAW file."], "structure_in_HSE06": {"in_words": "One F lies between the sites, with 2 Al at 1.76 to 2.21 Å, 1 Hf at 2.11 Å and 4 O at 2.19 to 2.27 Å. One Hf lies 0.34 Å from a 6-fold site of Al, with 5 O at 2.05 to 2.37 Å and 1 F at 2.11 Å. A 4-fold site of O is empty, 1.45 Å from the F and 1.51 Å from the Hf. Those two atoms are 2.11 Å apart.", "atoms_as_element_x_y_z_spin": ["F 0.24 1.02 0.31 0.07", "Hf 0.25 -1.08 0.18 0.51", "Al 0.47 1.48 -1.37 0.07", "Al -1.84 0.03 -1.74 -0.01", "O -0.39 -2.89 -0.53 0.00", "Al -2.07 0.07 0.85 0.12", "O 2.22 -1.14 -0.54 0.04", "O -1.12 -1.28 1.80 0.05", "O 1.31 -0.12 1.85 0.00", "Al 0.42 1.42 2.47 0.00", "O -1.34 1.57 1.78 0.00", "O 2.26 1.37 -0.59 0.00", "O -0.34 3.04 -0.55 0.00", "O 1.15 -2.64 1.73 0.01", "O 1.37 2.82 1.67 0.00", "O -2.70 1.35 -0.45 0.00"]}, "spin_on_all_atoms_by_element": {"HSE06": {"Al": 0.2, "F": 0.07, "Hf": 0.51, "O": 0.22}, "DD-PBE0": {"Al": 0.2, "F": 0.07, "Hf": 0.51, "O": 0.22}, "r²SCAN": {"Al": 0.21, "F": 0.07, "Hf": 0.5, "O": 0.23}, "PBEsol": {"Al": 0.22, "F": 0.07, "Hf": 0.47, "O": 0.24}}, "isotopes": {"¹⁹F": {"I": "1/2", "γ/2π_MHz/T": 40.078, "natural_abundance_percent": 100.0, "tests_on_radicals": {"with s-like spin": {"all_electron_a_in_HSE06_MHz": 999, "VASP's_error_percent": {"HSE06": -1, "r²SCAN": 7, "PBEsol": 0}}, "with pure p spin": {"all_electron_a_in_HSE06_MHz": 153, "VASP's_error_percent": {"HSE06": 32, "r²SCAN": 205, "PBEsol": 59}}, "VASP's_error_in_b_in_HSE06_percent": 1}}, "¹⁷⁷Hf": {"I": "7/2", "γ/2π_MHz/T": 1.728, "Q_barn": 3.37, "natural_abundance_percent": 18.6, "tests_on_radicals": {"with pure d spin": "none", "with s-like spin": {"all_electron_a_in_HSE06_MHz": 511, "VASP's_error_percent": {"HSE06": 10, "r²SCAN": 10, "PBEsol": 12}}, "VASP's_error_in_b_in_HSE06_percent": -7}}, "²⁷Al": {"I": "5/2", "γ/2π_MHz/T": 11.103, "Q_barn": 0.1466, "natural_abundance_percent": 100.0, "tests_on_radicals": {"with s-like spin": {"all_electron_a_in_HSE06_MHz": 640, "VASP's_error_percent": {"HSE06": -1, "r²SCAN": -5, "PBEsol": 0}}, "with pure p spin": {"all_electron_a_in_HSE06_MHz": -118, "VASP's_error_percent": {"HSE06": 4, "r²SCAN": 11, "PBEsol": -4}}, "VASP's_error_in_b_in_HSE06_percent": 0}}, "¹⁷O": {"I": "5/2", "γ/2π_MHz/T": -5.774, "Q_barn": -0.0256, "natural_abundance_percent": 0.038, "tests_on_radicals": {"with s-like spin": {"all_electron_a_in_HSE06_MHz": -275, "VASP's_error_percent": {"HSE06": 3, "r²SCAN": 15, "PBEsol": 6}}, "with pure p spin": {"all_electron_a_in_HSE06_MHz": -58.8, "VASP's_error_percent": {"HSE06": 5, "r²SCAN": 69, "PBEsol": 19}}, "VASP's_error_in_b_in_HSE06_percent": 2}}}, "about_the_shells": "No symmetry was imposed on the runs. The approximate point group has those of the crystal's operations that keep the nearby atoms within 0.07 Å (0.2 Å in a flexible network, if its bonds match), and the main spins and their couplings within 15%, in HSE06 or on a mesh if one was run. Spins and tensors are averaged over it, since the supercell and its k-point often have less symmetry than the defect. Where they split like nuclei by more than that, the group found is too low. A shell is the nuclei of one element that lie about as far from the defect's middle and whose principal values match within about 5% of the largest, by symmetry or by chance. Its values are their mean, and its place, neighbours and axis are those of one of them. Only the defect's own atoms, those with the most spin and the most strongly coupled are given, and none that lies nearly as close to the defect's image in the next cell. The values are for one frozen structure, whose spin can be gathered on fewer atoms than ESR finds. A real centre that hops or tunnels between like distortions shows their average, and one on another of the host's sites may differ.", "approximate_point_group": "C1", "shells": [{"nucleus": "¹⁹F", "count": 1, "role": "the defect's own", "place_Å": "0.24 1.02 0.31", "from_the_nearest_atom_with_the_most_spin_Å": 2.11, "neighbours": "1 Al at 1.76 Å and 1 Hf at 2.11 Å", "spin_on_each_atom": {"HSE06": 0.066, "DD-PBE0": 0.066, "r²SCAN": 0.066, "PBEsol": 0.068}, "spin_in_its_sphere_in_HSE06": {"s": 0.001, "p": 0.024}, "isotropic_a_MHz": {"HSE06": 73.9, "DD-PBE0": 81.2, "r²SCAN": 118, "PBEsol": 35.0}, "core's_part_of_a_in_HSE06_MHz": -40.8, "axial_b_MHz": {"HSE06": 64.5, "DD-PBE0": 63.9, "r²SCAN": 61.8, "PBEsol": 68.2}, "principal_values_in_HSE06_MHz": [203, 20.5, -1.7], "axis_of_b_in_HSE06": "-0.64 -0.07 0.77"}, {"nucleus": "¹⁷⁷Hf", "count": 1, "role": "the defect's own and the one with the most spin in HSE06", "place_Å": "0.25 -1.08 0.18", "neighbours": "5 O at 2.05 to 2.37 Å and 1 F at 2.11 Å", "spin_on_each_atom": {"HSE06": 0.508, "DD-PBE0": 0.514, "r²SCAN": 0.499, "PBEsol": 0.471}, "spin_in_its_sphere_in_HSE06": {"s": 0.004, "p": 0.01, "d": 0.422}, "isotropic_a_MHz": {"HSE06": 16.2, "DD-PBE0": 12.5, "r²SCAN": 45.8}, "axial_b_MHz": {"HSE06": -17.6, "DD-PBE0": -17.7, "r²SCAN": -15.7, "PBEsol": -17.6}, "principal_values_in_HSE06_MHz": [47.9, 19.6, -18.9]}, {"nucleus": "²⁷Al", "count": 1, "place_Å": "-2.07 0.07 0.85", "from_the_nearest_atom_with_the_most_spin_Å": 2.68, "neighbours": "5 O at 1.81 to 2.05 Å", "spin_on_each_atom": {"HSE06": 0.123, "DD-PBE0": 0.123, "r²SCAN": 0.134, "PBEsol": 0.123}, "spin_in_its_sphere_in_HSE06": {"s": 0.024, "p": 0.032, "d": 0.011}, "isotropic_a_MHz": {"HSE06": 225, "DD-PBE0": 220, "r²SCAN": 248, "PBEsol": 238}, "axial_b_MHz": {"HSE06": 14.2, "DD-PBE0": 14.2, "r²SCAN": 15.5, "PBEsol": 14.0}, "principal_values_in_HSE06_MHz": [253, 211, 210], "axis_of_b_in_HSE06": "0.83 -0.16 -0.54", "quadrupole_coupling_eQVzz/h_MHz": {"HSE06": -9.96, "DD-PBE0": -9.97, "r²SCAN": -10.1, "PBEsol": -9.82}, "η_in_HSE06": 0.35}, {"nucleus": "²⁷Al", "count": 1, "place_Å": "-1.84 0.03 -1.74", "from_the_nearest_atom_with_the_most_spin_Å": 3.05, "neighbours": "5 O at 1.89 to 2.05 Å", "spin_on_each_atom": {"HSE06": -0.007, "DD-PBE0": -0.009, "r²SCAN": -0.015, "PBEsol": 0.007}, "spin_in_its_sphere_in_HSE06": {"s": -0.01, "p": -0.006, "d": 0.001}, "isotropic_a_MHz": {"HSE06": -98.5, "DD-PBE0": -103, "r²SCAN": -114, "PBEsol": -62.9}, "axial_b_MHz": {"HSE06": -2.92, "DD-PBE0": -3.1, "r²SCAN": -3.56, "PBEsol": -1.68}, "principal_values_in_HSE06_MHz": [-104, -97.2, -94.0], "axis_of_b_in_HSE06": "0.48 -0.06 0.87", "quadrupole_coupling_eQVzz/h_MHz": {"HSE06": -9.78, "DD-PBE0": -10.0, "r²SCAN": -9.74, "PBEsol": -8.55}, "η_in_HSE06": 0.21}, {"nucleus": "²⁷Al", "count": 1, "place_Å": "0.47 1.48 -1.37", "from_the_nearest_atom_with_the_most_spin_Å": 3.01, "neighbours": "1 F at 1.76 Å and 5 O at 1.93 to 2.01 Å", "spin_on_each_atom": {"HSE06": 0.071, "DD-PBE0": 0.071, "r²SCAN": 0.074, "PBEsol": 0.07}, "spin_in_its_sphere_in_HSE06": {"s": 0.007, "p": 0.012, "d": 0.007}, "isotropic_a_MHz": {"HSE06": 67.2, "DD-PBE0": 65.3, "r²SCAN": 72.0, "PBEsol": 75.2}, "axial_b_MHz": {"HSE06": 6.04, "DD-PBE0": 6.01, "r²SCAN": 6.29, "PBEsol": 5.96}, "principal_values_in_HSE06_MHz": [79.3, 61.5, 60.8], "axis_of_b_in_HSE06": "0.26 0.96 -0.06", "quadrupole_coupling_eQVzz/h_MHz": {"HSE06": -4.79, "DD-PBE0": -4.86, "r²SCAN": -4.45, "PBEsol": -4.58}, "η_in_HSE06": 0.19}, {"nucleus": "¹⁷O", "count": 1, "place_Å": "1.22 0.20 -2.73", "from_the_nearest_atom_with_the_most_spin_Å": 3.32, "neighbours": "4 Al at 1.87 to 2.01 Å", "spin_on_each_atom": {"HSE06": 0.062, "DD-PBE0": 0.062, "r²SCAN": 0.065, "PBEsol": 0.062}, "spin_in_its_sphere_in_HSE06": {"s": 0.005, "p": 0.027}, "isotropic_a_MHz": {"HSE06": -45.3, "DD-PBE0": -45.4, "r²SCAN": -49.7, "PBEsol": -45.7}, "core's_part_of_a_in_HSE06_MHz": 4.24, "axial_b_MHz": {"HSE06": -6.12, "DD-PBE0": -6.15, "r²SCAN": -6.61, "PBEsol": -6.03}, "principal_values_in_HSE06_MHz": [-57.5, -39.3, -39.1], "axis_of_b_in_HSE06": "-0.57 -0.19 0.80", "quadrupole_coupling_eQVzz/h_MHz": {"HSE06": 2.5, "DD-PBE0": 2.52, "r²SCAN": 2.39, "PBEsol": 2.32}, "η_in_HSE06": 0.47}, {"nucleus": "¹⁷O", "count": 1, "place_Å": "-1.12 -1.28 1.80", "from_the_nearest_atom_with_the_most_spin_Å": 2.12, "neighbours": "3 Al at 1.82 to 1.99 Å and 1 Hf at 2.12 Å", "spin_on_each_atom": {"HSE06": 0.054, "DD-PBE0": 0.054, "r²SCAN": 0.056, "PBEsol": 0.055}, "spin_in_its_sphere_in_HSE06": {"s": 0.001, "p": 0.02}, "isotropic_a_MHz": {"HSE06": -11.3, "DD-PBE0": -11.5, "r²SCAN": -20.0, "PBEsol": -8.21}, "core's_part_of_a_in_HSE06_MHz": 3.75, "axial_b_MHz": {"HSE06": -6.61, "DD-PBE0": -6.61, "r²SCAN": -6.46, "PBEsol": -6.5}, "principal_values_in_HSE06_MHz": [-24.5, -5.03, -4.26], "axis_of_b_in_HSE06": "-0.60 0.73 -0.33", "quadrupole_coupling_eQVzz/h_MHz": {"HSE06": 2.8, "DD-PBE0": 2.81, "r²SCAN": 2.69, "PBEsol": 2.62}, "η_in_HSE06": 0.45}, {"nucleus": "¹⁷O", "count": 1, "place_Å": "-1.25 -1.48 -2.71", "from_the_nearest_atom_with_the_most_spin_Å": 3.28, "neighbours": "4 Al at 1.86 to 1.98 Å", "spin_on_each_atom": {"HSE06": 0.015, "DD-PBE0": 0.015, "r²SCAN": 0.015, "PBEsol": 0.016}, "spin_in_its_sphere_in_HSE06": {"s": 0.001, "p": 0.005}, "isotropic_a_MHz": {"HSE06": -9.82, "DD-PBE0": -9.66, "r²SCAN": -8.81, "PBEsol": -11.6}, "core's_part_of_a_in_HSE06_MHz": 0.68, "axial_b_MHz": {"HSE06": -1.53, "DD-PBE0": -1.54, "r²SCAN": -1.64, "PBEsol": -1.5}, "principal_values_in_HSE06_MHz": [-12.9, -8.59, -7.99], "axis_of_b_in_HSE06": "0.71 0.39 0.58", "quadrupole_coupling_eQVzz/h_MHz": {"HSE06": 2.45, "DD-PBE0": 2.46, "r²SCAN": 2.36, "PBEsol": 2.28}, "η_in_HSE06": 0.5}], "agreement_between_methods": {"about": "Each is against HSE06. The overlap is 1 − Σ|s − s′|/Σ(|s| + |s′|) over all atoms, and is 1 where their spins are the same. The counts and the mean are over the shells above that have a principal value of 5 MHz or more in HSE06, and the mean is of the changes' sizes, in the principal value whose axis lies nearest to that of HSE06's largest.", "DD-PBE0": {"overlap_of_the_atoms'_spins": 0.99, "shells_with_the_same_sign_of_a": "8 of 8", "same_strongest_shell": true, "mean_change_in_the_largest_principal_value_percent": 3}, "r²SCAN": {"overlap_of_the_atoms'_spins": 0.98, "shells_with_the_same_sign_of_a": "8 of 8", "same_strongest_shell": true, "mean_change_in_the_largest_principal_value_percent": 20}, "PBEsol": {"overlap_of_the_atoms'_spins": 0.96, "shells_with_the_same_sign_of_a": "8 of 8", "same_strongest_shell": true, "mean_change_in_the_largest_principal_value_percent": 12}}, "host_crystal": {"space_group": "R-3c", "primitive_cell_Å": ["-4.7596 0.0000 0.0000", "2.3798 -4.1219 0.0000", "-2.3798 1.3740 4.3321"], "supercell_matrix": [[-2, -3, -1], [0, 2, -1], [3, 0, -1]], "nearest_image_Å": 12.7}, "run_times": ["a rough start in PBEsol or PBEsol+U, an HSE06 relaxation, and the couplings in HSE06 and then in the three other methods, in VASP (190 atoms): 3,239 s on 16 vCPUs (Intel Xeon)."]}